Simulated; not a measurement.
{"formula": "Y10FeCd3", "space_group": "P6_3/mmc", "property": "relaxed structure and formation energy", "method": {"name": "r²SCAN", "program": "dft", "known_error": "On magnetic metals in our tests, it missed measured formation enthalpies by 0.08 eV per atom and volumes by 2% on average. Its competing phases and elements may have used any of our builds. Put on one zero, their energies agreed within 0.13 meV per atom in nine of ten, but about one magnetic run in fifty ended in another state."}, "notes": ["A learned potential took the relaxation's first steps, and DFT finished it. No distortion of lower symmetry was looked for, except any that an order of spins or orbitals brings, so the crystal may be unstable against one.", "The hull is built from a list of measured and predicted phases of these elements, in the same method. Most of those were relaxed by a learned potential and then loosely by DFT, which in a few left the potential's cell as it was.", "In our tests the cohesive energies of 22 transition metals missed by 0.4 eV per atom on average, and a compound carries its elements' errors in proportion.", "The states at the Fermi level are averaged over about 0.1 eV.", "A label such as Y1 counts that element's sites, in the structure's order.", "The formation energy is relative to hcp Y (ferromagnetic in r²SCAN, unlike the real metal; the moments lower that metal by about 40 meV per Y atom), ferromagnetic bcc Fe and hcp Cd.", "Our list of phases has no other structure of this formula, so none was compared.", "r²SCAN puts the magnetic metals Cr, Fe and Co too low in energy beside many of their compounds, so one that has been made can seem unstable, most of all where that element is among its competing phases. In our tests, the formation energies of CoSb, Co₂P, Zr₂Co, HfCo₂, FeGe, FeSi and Cr₃Si lay about 0.1 to 0.2 eV per atom above measured ones, but those of Pt's alloys with Cr or Fe (CrPt₃, FePt, FePt₃ and Fe₃Pt) lay about as far below.", "r²SCAN can give a metal moments that are too large, or that the real one lacks, and can choose the wrong order."], "values": {"formation_energy_eV_per_atom": -0.166, "energy_above_hull_meV_per_atom": 15, "cohesive_energy_eV_per_atom": 3.67, "band_gap_eV": 0.0, "states_at_fermi_level_per_eV_per_atom": 0.79, "unenhanced_sommerfeld_coefficient_mJ_per_K2_per_mol_of_atoms": 1.87, "density_g_per_cm3": 5.39, "volume_Å3_per_atom": 28.22, "magnetic_order": "antiferromagnetic", "kind_of_order_is_decided_in_this_method": true, "net_moment_μB_per_formula_unit": 0.0, "dimensions_of_bonding": 3, "is_polar": false, "nearest_neighbours_Å": {"Y–Fe": 2.75, "Y–Cd": 3.1}, "neighbours": {"Y1": "6 Cd at 3.10 Å and 6 Y at 3.57 Å [icosahedron]", "Y2": "2 Cd at 3.19 Å, 1 Fe at 3.46 Å and 10 Y (4 at 3.53, 2 at 3.63 and 4 at 3.72 Å)", "Y3": "1 Fe at 2.75 Å, 3 Cd (1 at 3.49 and 2 at 3.56 Å) and 10 Y at 3.53 to 3.73 Å", "Fe": "9 Y (6 at 2.75 and 3 at 3.46 Å)", "Cd": "10 Y at 3.10 to 3.56 Å and 2 Cd at 3.27 Å [icosahedron]"}, "lowest_mixture_of_other_formulas": [{"formula": "Y2Cd", "space_group": "Pnma", "share_of_atoms": 0.643, "formation_energy_eV_per_atom": -0.28, "structure_is_from": "OQMD"}, {"formula": "Y", "share_of_atoms": 0.267}, {"formula": "Y6Fe23", "space_group": "Fm-3m", "share_of_atoms": 0.09, "formation_energy_eV_per_atom": -0.017, "structure_is_from": "the Materials Project"}], "energy_above_that_mixture_meV_per_atom": 15}, "structure": {"cell": {"a": 9.626, "c": 9.847}, "sites": [["Y", "2a", 0, 0, 0], ["Y", "6h", 0.5409, 0.0818, 0.25], ["Y", "12k", 0.2107, 0.4214, 0.0632], ["Fe", "2c", "1/3", "2/3", 0.25], ["Cd", "6h", 0.8866, 0.7732, 0.25]], "relaxed_in": "r²SCAN", "before_relaxation": {"source": "a calculated one from the Materials Cloud three-dimensional crystals database, as copied in the data set Massive Atomic Diversity", "space_group": "P6_3/mmc", "cell": {"a": 9.435, "c": 9.657}, "sites": [["Y", "2a", 0, 0, 0], ["Y", "6h", 0.5418, 0.0836, 0.25], ["Y", "12k", 0.2115, 0.423, 0.064], ["Fe", "2c", "1/3", "2/3", 0.25], ["Cd", "6h", 0.8863, 0.7726, 0.25]]}}, "notes_on_the_results": {"notes": ["The relaxed crystal is itself among the listed phases, one built by analogy with a form of Y₁₀NiCd₃."]}, "run_times": {"relaxation_and_ground_state": ["The learned potential PET-OMat, first guess at the structure, which DFT may not use (28 atoms): 9 s on 4 vCPUs (AMD EPYC).", "r²SCAN single point, 2 runs (28 atoms): 21 s (4×4×4 k-mesh, light settings) and 66 s (3×3×3 k-mesh, spin-polarised) on 4 vCPUs (AMD EPYC).", "r²SCAN single point, 10 runs (spin-polarised): from 32 s (28 atoms, 4×4×4 k-mesh, light settings) to 2.2 min (56 atoms, 32 k-points, light settings) on 16 vCPUs (AMD EPYC), summing to 12 min.", "r²SCAN relaxation (28 atoms, 4×4×4 k-mesh, spin-polarised, 7 steps): 1.9 min on 16 vCPUs (AMD EPYC).", "r²SCAN single point with band energies (28 atoms, 5×5×5 k-mesh, bands at 56 k-points, spin-polarised): 2.8 min on 16 vCPUs (AMD EPYC).", "Together these used 4.4 vCPU-hours."]}}